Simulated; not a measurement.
{"material": "amorphous Ba₀.₉Ta₀.₁O₁.₁₅ on monolayer MoTe₂", "family": "amorphous insulators on monolayer channels", "design": {"channel": "MoTe2", "host": "Ba", "guest": "Ta", "share": 0.1, "nitrogen": 0}, "what": "one periodic stack of amorphous Ba₀.₉Ta₀.₁O₁.₁₅ and monolayer MoTe₂, with two interfaces", "formula": "Ba51Mo12Ta6H8O70Te24", "method": "A stack is periodic, with one perfect trigonal prismatic sheet of 12 formula units between the two faces of a film of the insulator. The film was melted and quenched alone by the learned potential PET-MAD, with every mass set to 25 u, and four hydrogens on each face, which extra anions balance (two H₂O in an oxide). Restraints kept it within 21 Å, the anions apart, and each hydrogen on an anion near its face. That potential, with D3's dispersion, laid the sheet on the film and set the stack's height. Then r²SCAN+rVV10 relaxed its atoms for up to about eight steps at Γ, and r²SCAN at one other k-point lined up the sheet and the film's middle by the potentials at their atoms. The insulator's edges are medians over 6 cells of the glass alone, which PET-MAD quenched and r²SCAN relaxed. They are from PBE0 with 1/ε∞ of exact exchange, in one snapshot of PET-MAD's zero-point and 300 K vibrations. The sheet is cut from the 2H crystal, as r²SCAN+rVV10 relaxes that. Its edges are the free sheet's in HSE06, each moved as spin–orbit coupling moves r²SCAN's. The code is our DFT code, but for the crystal, the spin–orbit shifts and the glass's ε∞, which are VASP's.", "check_against_measurements": {"summary": "This method failed its check, against 20 barriers for holes by photoemission on MoS₂ and WS₂ of one or more layers. A change of insulator was 1.31 eV off (root mean square), where 0.5 was allowed and predicting no change gives 1.28. The values were 1.0 eV off, and the worst, one each of TiO₂ and ZnO, 2.5 eV. Three changes of channel on silica were 0.95 eV off, against 0.57. Six conduction edges by internal photoemission were from 0.4 eV too low to 1.4 eV too high. These figures are from before hydrogen was tethered to the anions in the melt. The channel's gap, which the barrier for electrons subtracts, is unchecked, as are the density, the permittivity and the bonds.", "properties": {}}, "caveats": ["The barriers rest on the dipoles of the film's faces, which the potential and the assumed amount of hydrogen set, and the standard errors leave that out. The potential feels no long-range field, and nothing keeps a film unpolarised. So a stack's barriers are for the film's middle, between faces whose own can differ by 2 eV. An insulator that is grown on a sheet may meet it quite differently, and its screening of the sheet's gap isn't included.", "A stack has a gap if r²SCAN gives it over 0.3 eV at its one k-point. The others are averaged in, and the mean is unsound if they are the majority.", "By our own rule, a cell is partly crystallised if its cations' strongest Bragg peak is over half a perfect crystal's. Glassy ones have 0.15 to 0.4 of it, and some lie between.", "The hybrid's gaps of these glasses can miss those of real films by about 2 eV either way. Silica's is 9.9 eV against a measured 8.9 (Afanas'ev and Stesmans, 2000).", "The quick quench leaves defects in some films, such as molecules of water, or silicon with under four anions."], "this_stack": {"electron_barrier_ev": null, "hole_barrier_ev": null, "r2scan_gap_at_one_k_point_ev": 0.051}, "mean_of_all_stacks": {"electron_barrier_ev": null, "hole_barrier_ev": null, "percent_with_a_gap": 18.75}, "partly_crystallised": false, "strongest_bragg_peak_of_the_cations": 0.301, "closest_pair_across_without_hydrogen": {"atoms": "Te–O", "angstrom": 3.31}, "hydrogens_on_no_anion": 0, "oxygens_with_two_or_more_hydrogens": 0, "quench_ps": 15.6, "structure_from_learned_potential": {"lattice_angstrom": [[12.271, 0.0, 0.0], [-6.135, 10.627, 0.0], [0.0, 0.0, 29.131]], "sites_fractional": [["Mo", 0.1526, 0.6513, 0.0514], ["Te", 0.8208, 0.317, 0.9913], ["Te", 0.8194, 0.3175, 0.1128], ["Mo", 0.3208, 0.9858, 0.0508], ["Te", 0.986, 0.6506, 0.9892], ["Te", 0.9865, 0.6522, 0.1123], ["Mo", 0.1492, 0.1506, 0.0503], ["Te", 0.8191, 0.8196, 0.9882], ["Te", 0.8186, 0.8184, 0.1124], ["Mo", 0.317, 0.484, 0.0506], ["Te", 0.9849, 0.1519, 0.9885], ["Te", 0.9858, 0.15, 0.1131], ["Mo", 0.4858, 0.8195, 0.051], ["Te", 0.1511, 0.4839, 0.9896], ["Te", 0.1535, 0.4855, 0.1131], ["Mo", 0.4857, 0.3171, 0.05], ["Te", 0.1511, 0.9844, 0.99], ["Te", 0.1516, 0.9842, 0.1117], ["Mo", 0.6544, 0.6534, 0.0503], ["Te", 0.3177, 0.3175, 0.9887], ["Te", 0.3165, 0.3157, 0.1102], ["Mo", 0.8204, 0.986, 0.0508], ["Te", 0.4843, 0.6515, 0.9898], ["Te", 0.4855, 0.6507, 0.1112], ["Mo", 0.6508, 0.1508, 0.0514], ["Te", 0.3186, 0.8175, 0.9896], ["Te", 0.3195, 0.8191, 0.1127], ["Mo", 0.8208, 0.4855, 0.0513], ["Te", 0.4864, 0.151, 0.9884], ["Te", 0.4854, 0.1528, 0.1124], ["Mo", 0.9833, 0.8168, 0.0507], ["Te", 0.6541, 0.4848, 0.9893], ["Te", 0.6532, 0.4855, 0.111], ["Mo", 0.9877, 0.3173, 0.0519], ["Te", 0.6526, 0.9852, 0.9892], ["Te", 0.6526, 0.9848, 0.1121], ["Ba", 0.9366, 0.1488, 0.5031], ["Ba", 0.6123, 0.1184, 0.4513], ["O", 0.1431, 0.4335, 0.4641], ["O", 0.4426, 0.1827, 0.4166], ["O", 0.6601, 0.3759, 0.4539], ["O", 0.9002, 0.6956, 0.3191], ["Ba", 0.059, 0.9536, 0.3229], ["O", 0.1215, 0.3463, 0.8517], ["Ba", 0.8286, 0.7026, 0.6698], ["Ba", 0.3774, 0.9775, 0.358], ["Ba", 0.2991, 0.3857, 0.5239], ["O", 0.1321, 0.1734, 0.3613], ["O", 0.5358, 0.7418, 0.3588], ["Ba", 0.6878, 0.1023, 0.587], ["O", 0.9984, 0.5564, 0.3929], ["O", 0.4548, 0.5301, 0.6918], ["O", 0.516, 0.3735, 0.8236], ["Ba", 0.726, 0.14, 0.8242], ["O", 0.5501, 0.0372, 0.6857], ["O", 0.8316, 0.8238, 0.4859], ["Ta", 0.0377, 0.201, 0.8115], ["O", 0.5062, 0.8558, 0.5825], ["O", 0.6266, 0.9055, 0.807], ["Ta", 0.5312, 0.3702, 0.415], ["O", 0.9513, 0.7797, 0.8761], ["O", 0.7911, 0.2457, 0.6685], ["O", 0.4599, 0.2136, 0.7089], ["O", 0.147, 0.1507, 0.5171], ["O", 0.4621, 0.5891, 0.2792], ["Ba", 0.1508, 0.5646, 0.5355], ["Ba", 0.986, 0.3063, 0.2335], ["O", 0.7849, 0.0713, 0.2293], ["O", 0.9583, 0.2595, 0.7723], ["O", 0.2332, 0.943, 0.7896], ["Ba", 0.0608, 0.6075, 0.316], ["Ba", 0.4122, 0.1853, 0.5267], ["Ba", 0.5834, 0.7601, 0.7369], ["Ba", 0.025, 0.7882, 0.5462], ["O", 0.5145, 0.4126, 0.5527], ["Ba", 0.2009, 0.7408, 0.4355], ["Ba", 0.5896, 0.4677, 0.7441], ["Ba", 0.2156, 0.9021, 0.8735], ["Ta", 0.1103, 0.6745, 0.6588], ["Ba", 0.6606, 0.629, 0.327], ["O", 0.287, 0.7554, 0.6644], ["O", 0.2705, 0.5058, 0.3399], ["Ba", 0.6955, 0.8721, 0.4367], ["O", 0.6679, 0.2381, 0.7545], ["O", 0.1283, 0.8865, 0.4032], ["O", 0.4255, 0.682, 0.5087], ["O", 0.7688, 0.3317, 0.8811], ["O", 0.1053, 0.522, 0.6883], ["O", 0.9066, 0.5413, 0.8107], ["Ba", 0.4765, 0.4347, 0.2134], ["Ba", 0.3721, 0.9704, 0.6212], ["Ta", 0.4593, 0.8573, 0.5176], ["O", 0.9223, 0.4982, 0.2351], ["Ba", 0.3828, 0.5746, 0.4278], ["O", 0.6553, 0.953, 0.5074], ["O", 0.3724, 0.6215, 0.7875], ["Ba", 0.8948, 0.4288, 0.7359], ["Ba", 0.0344, 0.495, 0.8657], ["O", 0.6104, 0.5612, 0.4193], ["O", 0.7118, 0.4306, 0.6815], ["O", 0.8905, 0.0804, 0.5854], ["Ba", 0.8932, 0.4101, 0.4604], ["Ba", 0.7309, 0.847, 0.5735], ["O", 0.2808, 0.8038, 0.5266], ["Ba", 0.195, 0.1096, 0.4335], ["Ba", 0.1847, 0.0891, 0.7311], ["Ba", 0.7493, 0.0642, 0.3236], ["O", 0.683, 0.6218, 0.2314], ["O", 0.0245, 0.6833, 0.712], ["O", 0.5519, 0.3875, 0.3505], ["Ba", 0.9001, 0.7185, 0.2329], ["Ba", 0.4555, 0.7774, 0.8611], ["O", 0.4974, 0.0393, 0.529], ["Ba", 0.4555, 0.16, 0.7968], ["Ba", 0.9735, 0.7588, 0.7866], ["O", 0.7464, 0.8501, 0.6651], ["O", 0.8126, 0.6764, 0.5849], ["O", 0.1117, 0.8243, 0.6329], ["O", 0.2335, 0.4609, 0.5919], ["O", 0.7463, 0.7003, 0.7681], ["O", 0.2126, 0.256, 0.7873], ["O", 0.2927, 0.7327, 0.352], ["Ba", 0.4272, 0.0407, 0.2404], ["O", 0.4388, 0.799, 0.2709], ["O", 0.5782, 0.2225, 0.6227], ["O", 0.5032, 0.2732, 0.2458], ["O", 0.9095, 0.2938, 0.3091], ["O", 0.8101, 0.1188, 0.4161], ["Ba", 0.0478, 0.3219, 0.3801], ["Ba", 0.8029, 0.8757, 0.8389], ["O", 0.8386, 0.8961, 0.2731], ["Ba", 0.8554, 0.0712, 0.7009], ["Ba", 0.4067, 0.6496, 0.6268], ["Ta", 0.3975, 0.679, 0.3186], ["O", 0.5932, 0.6563, 0.8783], ["O", 0.3805, 0.3591, 0.4379], ["Ba", 0.2341, 0.4306, 0.7255], ["O", 0.9086, 0.1094, 0.8551], ["O", 0.4761, 0.0184, 0.8682], ["O", 0.3066, 0.1358, 0.6009], ["Ba", 0.9047, 0.699, 0.414], ["Ba", 0.7762, 0.4325, 0.5953], ["O", 0.0222, 0.5743, 0.6072], ["O", 0.5771, 0.1059, 0.3117], ["O", 0.9666, 0.6221, 0.491], ["Ba", 0.4514, 0.3448, 0.6367], ["Ba", 0.6908, 0.3357, 0.2957], ["O", 0.986, 0.0354, 0.7791], ["Ba", 0.3157, 0.3223, 0.3149], ["Ba", 0.2681, 0.7577, 0.7635], ["Ba", 0.0854, 0.0629, 0.6053], ["O", 0.4536, 0.8801, 0.449], ["Ba", 0.3606, 0.442, 0.8442], ["Ba", 0.6934, 0.5803, 0.5067], ["O", 0.2189, 0.7184, 0.8501], ["O", 0.2466, 0.9698, 0.2903], ["Ta", 0.6173, 0.2107, 0.6884], ["Ba", 0.6141, 0.7886, 0.2266], ["Ba", 0.723, 0.5128, 0.8607], ["O", 0.8689, 0.3101, 0.5426], ["O", 0.1998, 0.2929, 0.2355], ["O", 0.0889, 0.1896, 0.676], ["Ba", 0.0138, 0.3312, 0.6236], ["H", 0.7595, 0.0708, 0.1979], ["H", 0.8995, 0.4866, 0.2031], ["H", 0.8515, 0.9666, 0.254], ["H", 0.1842, 0.2231, 0.2161], ["H", 0.5059, 0.0622, 0.897], ["H", 0.7402, 0.2899, 0.9101], ["H", 0.9392, 0.7831, 0.9083], ["H", 0.6002, 0.6569, 0.9112]]}, "structure_after_r2scan": {"lattice_angstrom": [[12.271, 0.0, 0.0], [-6.135, 10.627, 0.0], [0.0, 0.0, 29.131]], "sites_fractional": [["Mo", 0.1495, 0.6396, 0.0511], ["Te", 0.8181, 0.3065, 0.9931], ["Te", 0.8178, 0.3072, 0.1122], ["Mo", 0.3176, 0.9766, 0.0506], ["Te", 0.983, 0.6392, 0.9889], ["Te", 0.9844, 0.6425, 0.1126], ["Mo", 0.1444, 0.1389, 0.0501], ["Te", 0.8164, 0.8094, 0.9895], ["Te", 0.8168, 0.809, 0.1119], ["Mo", 0.3143, 0.4765, 0.0507], ["Te", 0.9833, 0.143, 0.987], ["Te", 0.984, 0.1402, 0.1138], ["Mo", 0.4839, 0.8099, 0.0508], ["Te", 0.1494, 0.4746, 0.9884], ["Te", 0.1517, 0.476, 0.1138], ["Mo", 0.4868, 0.3087, 0.0503], ["Te", 0.1489, 0.9746, 0.9893], ["Te", 0.1488, 0.9742, 0.1121], ["Mo", 0.65, 0.6402, 0.0508], ["Te", 0.3161, 0.3083, 0.9894], ["Te", 0.3147, 0.3058, 0.1098], ["Mo", 0.8192, 0.9794, 0.0505], ["Te", 0.4821, 0.6418, 0.9897], ["Te", 0.4839, 0.6424, 0.1119], ["Mo", 0.6455, 0.1378, 0.0517], ["Te", 0.3161, 0.8078, 0.9895], ["Te", 0.3169, 0.8094, 0.1123], ["Mo", 0.8162, 0.477, 0.0516], ["Te", 0.4841, 0.142, 0.9886], ["Te", 0.482, 0.1424, 0.113], ["Mo", 0.9834, 0.8068, 0.0503], ["Te", 0.6514, 0.4752, 0.989], ["Te", 0.6505, 0.4757, 0.1132], ["Mo", 0.9897, 0.3074, 0.0517], ["Te", 0.6503, 0.976, 0.9887], ["Te", 0.6505, 0.9746, 0.1126], ["Ba", 0.9287, 0.1492, 0.501], ["Ba", 0.6059, 0.1151, 0.4519], ["O", 0.1562, 0.4547, 0.4629], ["O", 0.4377, 0.183, 0.4159], ["O", 0.6436, 0.3774, 0.4592], ["O", 0.8854, 0.6732, 0.3146], ["Ba", 0.0495, 0.9409, 0.3246], ["O", 0.1391, 0.3465, 0.8627], ["Ba", 0.8571, 0.7241, 0.6675], ["Ba", 0.376, 0.9742, 0.3586], ["Ba", 0.278, 0.3747, 0.5202], ["O", 0.1151, 0.1547, 0.3616], ["O", 0.5183, 0.7345, 0.3583], ["Ba", 0.6886, 0.1146, 0.5855], ["O", 0.9874, 0.5448, 0.393], ["O", 0.4584, 0.539, 0.687], ["O", 0.5338, 0.396, 0.8269], ["Ba", 0.7358, 0.1505, 0.8267], ["O", 0.4911, 0.9999, 0.6988], ["O", 0.8422, 0.8222, 0.4813], ["Ta", 0.0519, 0.2162, 0.8174], ["O", 0.5207, 0.8621, 0.5838], ["O", 0.6424, 0.9214, 0.7997], ["Ta", 0.5231, 0.3708, 0.4159], ["O", 0.9597, 0.7874, 0.8749], ["O", 0.7573, 0.2099, 0.6754], ["O", 0.4609, 0.2225, 0.7152], ["O", 0.1435, 0.1383, 0.5165], ["O", 0.4714, 0.5953, 0.2796], ["Ba", 0.1063, 0.5485, 0.5377], ["Ba", 0.0048, 0.3171, 0.2388], ["O", 0.8087, 0.0775, 0.233], ["O", 0.9798, 0.2926, 0.783], ["O", 0.2397, 0.9586, 0.7895], ["Ba", 0.0499, 0.5861, 0.3161], ["Ba", 0.4072, 0.1851, 0.528], ["Ba", 0.5907, 0.7714, 0.7284], ["Ba", 0.0022, 0.7996, 0.5372], ["O", 0.4967, 0.4043, 0.5583], ["Ba", 0.1935, 0.7239, 0.436], ["Ba", 0.6003, 0.4866, 0.7429], ["Ba", 0.2217, 0.9031, 0.8714], ["Ta", 0.1068, 0.6583, 0.6585], ["Ba", 0.6529, 0.6336, 0.3311], ["O", 0.2837, 0.7308, 0.6586], ["O", 0.2457, 0.4968, 0.3269], ["Ba", 0.6969, 0.8724, 0.4376], ["O", 0.6579, 0.2284, 0.7573], ["O", 0.1258, 0.878, 0.3996], ["O", 0.5008, 0.7048, 0.5093], ["O", 0.7986, 0.3556, 0.8826], ["O", 0.0922, 0.5066, 0.6906], ["O", 0.8974, 0.5445, 0.8063], ["Ba", 0.4696, 0.4507, 0.2151], ["Ba", 0.3572, 0.9446, 0.6149], ["Ta", 0.4749, 0.8542, 0.5177], ["O", 0.9079, 0.49, 0.232], ["Ba", 0.3935, 0.5924, 0.4306], ["O", 0.6734, 0.9748, 0.5073], ["O", 0.387, 0.6341, 0.7846], ["Ba", 0.878, 0.427, 0.7321], ["Ba", 0.0479, 0.4997, 0.8517], ["O", 0.6041, 0.5628, 0.4188], ["O", 0.7346, 0.4823, 0.6794], ["O", 0.8962, 0.0958, 0.5849], ["Ba", 0.8719, 0.4061, 0.4578], ["Ba", 0.7333, 0.8574, 0.576], ["O", 0.2972, 0.7688, 0.528], ["Ba", 0.1913, 0.099, 0.4331], ["Ba", 0.1957, 0.1058, 0.7338], ["Ba", 0.7619, 0.0794, 0.3276], ["O", 0.6777, 0.6496, 0.2088], ["O", 0.0522, 0.6995, 0.7134], ["O", 0.552, 0.3882, 0.3518], ["Ba", 0.8827, 0.7051, 0.2316], ["Ba", 0.4659, 0.787, 0.8528], ["O", 0.4862, 0.026, 0.5281], ["Ba", 0.4601, 0.1786, 0.8041], ["Ba", 0.9833, 0.7649, 0.7844], ["O", 0.7713, 0.8756, 0.6642], ["O", 0.8025, 0.6794, 0.5816], ["O", 0.1065, 0.7999, 0.626], ["O", 0.2106, 0.4494, 0.5868], ["O", 0.7607, 0.7217, 0.7618], ["O", 0.2248, 0.2745, 0.7901], ["O", 0.2827, 0.7251, 0.3531], ["Ba", 0.4365, 0.0679, 0.243], ["O", 0.4051, 0.7779, 0.2671], ["O", 0.5611, 0.2054, 0.6311], ["O", 0.5169, 0.2969, 0.2465], ["O", 0.9164, 0.3105, 0.3114], ["O", 0.8091, 0.1319, 0.4165], ["Ba", 0.0614, 0.3295, 0.382], ["Ba", 0.8118, 0.8844, 0.8334], ["O", 0.8149, 0.8808, 0.2842], ["Ba", 0.8685, 0.0791, 0.7085], ["Ba", 0.405, 0.6332, 0.6152], ["Ta", 0.3799, 0.6677, 0.3164], ["O", 0.6067, 0.6768, 0.8782], ["O", 0.3712, 0.3593, 0.4367], ["Ba", 0.2423, 0.4474, 0.7266], ["O", 0.916, 0.1161, 0.8581], ["O", 0.4864, 0.0249, 0.8684], ["O", 0.2964, 0.1206, 0.6025], ["Ba", 0.8965, 0.6933, 0.4141], ["Ba", 0.7544, 0.4403, 0.5975], ["O", 0.9922, 0.5419, 0.6143], ["O", 0.5799, 0.11, 0.3111], ["O", 0.9711, 0.6286, 0.4879], ["Ba", 0.4335, 0.3321, 0.6411], ["Ba", 0.7036, 0.3482, 0.2988], ["O", 0.9977, 0.0571, 0.7808], ["Ba", 0.3152, 0.2771, 0.3131], ["Ba", 0.3032, 0.8069, 0.7529], ["Ba", 0.0801, 0.0653, 0.606], ["O", 0.4603, 0.8676, 0.4498], ["Ba", 0.376, 0.4599, 0.8451], ["Ba", 0.6551, 0.5857, 0.5092], ["O", 0.2281, 0.7285, 0.8428], ["O", 0.2708, 0.0405, 0.2969], ["Ta", 0.5864, 0.173, 0.6951], ["Ba", 0.6074, 0.8035, 0.2298], ["Ba", 0.7405, 0.5294, 0.8635], ["O", 0.8615, 0.3093, 0.5383], ["O", 0.207, 0.2878, 0.2328], ["O", 0.0983, 0.1979, 0.6767], ["Ba", 0.005, 0.3254, 0.6269], ["H", 0.7935, 0.0778, 0.2005], ["H", 0.8722, 0.4602, 0.202], ["H", 0.8388, 0.9531, 0.2642], ["H", 0.1901, 0.2153, 0.2146], ["H", 0.5136, 0.0644, 0.898], ["H", 0.7851, 0.3116, 0.9112], ["H", 0.946, 0.8048, 0.906], ["H", 0.6191, 0.6829, 0.911]]}, "definitions": "The barrier for holes is the channel's valence edge less the insulator's, and that for electrons is the insulator's conduction edge less the channel's. By our own rule, the glass's valence edge passes over one filled level for every 20 anions, which in oxides usually puts it 0.2 to 0.7 eV under the highest, and with nitrogen can put it further. Its conduction edge passes over up to as many empty levels that are spread over fewer than ten atoms.", "notes_on_the_results": {"why_null": "Most of this design's stacks have no gap, so charge can cross their interfaces and pin the line-up. The mean barriers are left null, as are those of each stack with no gap."}, "run_times": ["r²SCAN and HSE06 on the channel in our DFT code, 2 runs (3 to 12 atoms): 17 to 235 s each on 16 vCPUs (AMD EPYC, Intel Xeon).", "melt, quench and vibrations of the glass with PET-MAD, 6 runs (90 atoms): 777 to 863 s each on 4 vCPUs (Intel Xeon).", "r²SCAN relaxation of the glass in our DFT code, 6 runs (90 atoms): 375 to 624 s each on 16 vCPUs (AMD EPYC).", "levels of the glass in our DFT code, once with HSE06 and twice with dielectric-dependent PBE0, 6 runs (90 atoms): 369 to 792 s each on 16 vCPUs (AMD EPYC, Intel Xeon).", "melt and quench of the film with PET-MAD, 16 runs (135 atoms): 1,082 to 2,100 s each on 4 vCPUs (AMD EPYC, Intel Xeon).", "relaxation of the sheet on the film with PET-MAD and D3, 16 runs (171 atoms): 198 to 643 s each on 4 vCPUs (AMD EPYC, Intel Xeon).", "r²SCAN+rVV10 relaxation of the stack in our DFT code, 16 runs (171 atoms): 162 to 581 s each on 16 vCPUs (AMD EPYC, Intel Xeon)."]}